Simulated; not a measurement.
{"formula": "InTeBr", "space_group": "P2_1/c", "property": "lattice thermal conductivity", "of": {"temperature_K": 300}, "method": {"name": "the phonons' Boltzmann equation with three-phonon, four-phonon and isotope scattering, and wave-like tunnelling between branches, on forces from r²SCAN+rVV10", "program": "The DFT code, phono3py 4.13 and FourPhonon 1.3, with our own scripts for the force constants", "known_error": "In our test of r²SCAN+rVV10 near 300 K on 14 crystals of layers or chains, and none of molecules, it was typically a factor of 1.4 from the measured value, and mostly too high."}, "notes": ["The conductivity is a mean over directions, for the perfect lattice as it is at 0 K, whether or not that survives to this temperature.", "The force constants were fitted to the forces in 118 randomly displaced supercells, with Born charges found by perturbation theory with r²SCAN.", "Across weak bonds the value is the least sure: in three layered crystals, other random supercells moved it by 11 to 24%, and the ratio of the best direction to the worst by up to 37%.", "The strongest bonds set the cubic forces' share, which says little of a loosely held atom.", "The carriers' medians are weighted by the heat that each mode carries, and that of the free path needn't be the product of the other two. These medians follow whichever modes still carry the heat, so more scattering can raise them.", "The carriers' speed along a direction is only its part that way, and the figures that name no direction are of the mean.", "Branches are counted from the lowest at each wavevector.", "The phonons' mesh has 729 wavevectors, and a listed mode's share of the heat is that of all its equivalent wavevectors together. The modes nearest Γ also stand for the longer waves that the mesh misses, so their shares, and those of the lowest frequencies, depend on the mesh. The four-phonon rates are sampled at random, so the lifetime and share of a mode that is scattered mostly that way can be far off.", "Tunnelling between branches is in the conductivity, and is left out of the shares of the heat and of the medians.", "Wavevectors q are in the reciprocal axes of the conventional cell.", "The values leave out spin–orbit coupling.", "The remaining notes are on the crystal's structure and ground state.", "The gap in r²SCAN+rVV10 is typically 20 to 30% too narrow, by our tests.", "With spin–orbit coupling a gap in r²SCAN+rVV10 is usually too narrow, so it needn't be nearer the real one than the gap without."], "structure": {"cell": {"a": 7.361, "b": 7.608, "c": 8.395, "beta": 117.54}, "sites": [["In", "4e", 0.0223, 0.2001, 0.382], ["Te", "4e", 0.2208, 0.6294, 0.9419], ["Br", "4e", 0.3168, 0.0994, 0.0828]], "relaxed_in": "r²SCAN+rVV10", "starting_structure": "a measured one from the Crystallography Open Database"}, "values": {"conductivity_W_per_m_K": 0.71, "conductivity_by_axis_W_per_m_K": {"a": 0.46, "b": 0.85, "c": 0.87}, "principal_conductivities_W_per_m_K": [0.4, 0.85, 0.88], "isotopically_pure_conductivity_W_per_m_K": 0.71, "conductivity_in_100_nm_grains_W_per_m_K": 0.58, "conductivity_by_axis_within_one_100_nm_grain_W_per_m_K": {"a": 0.38, "b": 0.69, "c": 0.71}, "frequency_below_which_heat_is_carried_in_100_nm_grains_cm-1": {"50%": 26, "90%": 69}, "percent_of_heat_by_the_lowest_three_branches_in_100_nm_grains": 59, "lattice_thermal_diffusivity_mm2_per_s": 0.61, "isochoric_heat_capacity_MJ_per_m3_K": 1.16, "heat_carriers": {"median_free_path_nm": 14, "median_speed_km_per_s": 1.2, "median_lifetime_ps": 9.7, "percent_of_heat_capacity_that_carries_half_the_heat": 1.4}, "heat_carriers_along_the_best_direction": {"median_speed_km_per_s": 0.92, "median_lifetime_ps": 9.2, "percent_of_heat_capacity_that_carries_half_the_heat": 1.0}, "heat_carriers_along_the_worst_direction": {"median_speed_km_per_s": 0.65, "median_lifetime_ps": 9.7, "percent_of_heat_capacity_that_carries_half_the_heat": 0.84}, "frequency_below_which_heat_is_carried_cm-1": {"50%": 22, "90%": 62}, "percent_of_heat_by_frequency_cm-1": {"0 to 10": 10, "10 to 20": 34, "20 to 30": 21, "30 to 40": 12, "40 to 50": 8, "50 to 60": 4, "60 to 70": 3, "70 to 80": 2, "80 to 90": 1, "over 90": 4}, "percent_of_heat_by_branch": {"1": 21, "2": 25, "3": 20, "4": 4, "5": 3, "6": 4, "7 to 36": 22}, "modes_that_carry_the_most_heat": [{"branch": 3, "at": "q = (0, 1/9, 0)", "equivalent_wavevectors": 2, "frequency_cm-1": 15, "speed_km_per_s": 2.9, "lifetime_ps": 37, "percent_of_heat": 2.5}, {"branch": 3, "at": "q = (1/9, 1/9, 0)", "equivalent_wavevectors": 4, "frequency_cm-1": 16, "speed_km_per_s": 2.6, "lifetime_ps": 22, "percent_of_heat": 2.0}, {"branch": 3, "at": "q = (0, 1/9, 1/9)", "equivalent_wavevectors": 4, "frequency_cm-1": 19, "speed_km_per_s": 2.7, "lifetime_ps": 20, "percent_of_heat": 1.9}, {"branch": 3, "at": "q = (1/9, 1/9, −1/9)", "equivalent_wavevectors": 4, "frequency_cm-1": 20, "speed_km_per_s": 2.7, "lifetime_ps": 19, "percent_of_heat": 1.8}, {"branch": 3, "at": "q = (0, 0, 1/9)", "equivalent_wavevectors": 2, "frequency_cm-1": 13, "speed_km_per_s": 2.5, "lifetime_ps": 38, "percent_of_heat": 1.8}, {"branch": 2, "at": "q = (0, 0, 1/9)", "equivalent_wavevectors": 2, "frequency_cm-1": 7, "speed_km_per_s": 1.6, "lifetime_ps": 92, "percent_of_heat": 1.7}, {"branch": 2, "at": "q = (0, 1/9, 0)", "equivalent_wavevectors": 2, "frequency_cm-1": 7, "speed_km_per_s": 1.5, "lifetime_ps": 80, "percent_of_heat": 1.5}, {"branch": 2, "at": "q = (0, 1/9, 1/9)", "equivalent_wavevectors": 4, "frequency_cm-1": 11, "speed_km_per_s": 1.6, "lifetime_ps": 44, "percent_of_heat": 1.5}], "heat_capacity_weighted_anharmonic_linewidth_percent_of_frequency": 2.8, "cubic_forces_at_classical_thermal_displacements_percent_of_harmonic": 21, "four_phonon_percent_of_heat_carrying_phonons_scattering": 19, "tunnelling_percent_of_conductivity": 10}, "ground_state": {"method": "r²SCAN+rVV10", "program": "dft", "energy_above_hull_meV_per_atom": 0, "magnetic_order": "none"}, "notes_on_the_results": {"notes": ["The direction of the lowest principal value lies 6° from the normal to b and c.", "The conductivity would be 25% higher without four-phonon scattering, and 1% lower in the relaxation-time approximation.", "Our own correction for the longest sound waves, which phono3py's mesh samples poorly, gives 10% of the conductivity.", "The grains' walls are taken to scatter every phonon. The conductivity in grains includes 0.07 W/(m K) of tunnelling, which was calculated again with the walls' scattering added to the modes' widths. The values by axis within one grain include tunnelling.", "Tunnelling isn't calculated again for the mean values without four-phonon scattering and with one isotope of each element, but is held at 0.07 W/(m K).", "By the fitted force constants, the lowest optical mode at Γ is 28 cm⁻¹, with 37% of its kinetic energy on Te, 33% on In and 30% on Br; and the lowest mode of the waves that double the cell, at q = (1/2, 0, 0), is 13 cm⁻¹, moving the atoms mostly along b, with 39% of its kinetic energy on In, 38% on Te and 23% on Br. Under 40 cm⁻¹ the fit can be off by tens of cm⁻¹, and can hide a weak instability. A mode can be low because its atoms are heavy, so these shares needn't show which atom is held most loosely.", "A separate calculation of its harmonic spectrum, by frozen waves, found no imaginary mode at its own wavevectors."]}, "run_times": {"this_property": ["Drawing of randomly displaced supercells: 2 s on 4 vCPUs (AMD EPYC).", "r²SCAN+rVV10 single point, 122 runs: from 6 s (36 atoms, 4 k-points) to 27 s (60 atoms, 4 k-points) on 16 vCPUs, summing to 25 min.", "r²SCAN DFPT permittivity and Born charges with their ground state (12 atoms, 36 k-points, further k-points of its own for the field's response): 91 s on 4 vCPUs (AMD EPYC).", "phono3py and FourPhonon, phonon Boltzmann transport with three-phonon scattering and randomly sampled four-phonon processes, after a fit of force constants to given forces (12 atoms, 729 three-phonon q-points): 6.7 min on 16 vCPUs (AMD EPYC).", "Together these used 8.7 vCPU-hours."]}}